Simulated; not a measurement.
{"formula": "CsYZnO3", "space_group": "Cmcm", "property": "band gap", "method": {"name": "HSE06, without phonons or spin–orbit coupling, but for the values that name the coupling", "program": "dft", "known_error": "In our tests on crystals other than halides to which it gave 4 to 6 eV, HSE06 missed 14 measured band gaps by 0.4 eV on average, nearly always too narrow, and 28 edges of absorption by as much, either way."}, "notes": ["HSE06's band edges were sought on its k-mesh, at points where the ground state's bands lie at or near their edges, and where its own levels pointed to a narrower gap. So a place that symmetry doesn't fix is usually taken from those bands, and is only rough.", "Coordinates of k are in the reciprocal axes of the conventional cell."], "structure": {"cell": {"a": 3.563, "b": 13.382, "c": 9.116}, "sites": [["Cs", "4c", 0, 0.2754, 0.25], ["Y", "4a", 0, 0, 0], ["Zn", "4c", 0, 0.5529, 0.25], ["O", "4c", 0, 0.9709, 0.25], ["O", "8f", 0, 0.3975, 0.5546]], "relaxed_in": "r²SCAN", "starting_structure": "a calculated one, made by putting other elements into a structure from the Materials Project or the Crystallography Open Database and relaxing it with the learned potential PET-OMat"}, "values": {"band_gap_eV": 4.61, "gap_type": "indirect", "valence_top_at": "near k = (0.24, 1, 0.5)", "conduction_bottom_at": "Γ", "least_direct_gap_eV": 4.71, "least_direct_gap_at": "Γ", "band_gap_with_spin_orbit_eV": 4.61}, "ground_state": {"method": "r²SCAN", "program": "dft", "energy_above_hull_meV_per_atom": 22, "band_gap_eV": 3.6, "magnetic_order": "none"}, "notes_on_the_results": {"notes": ["Spin–orbit coupling doesn't change the gap in r²SCAN on this structure, and so is taken not to change HSE06's."]}, "run_times": {"this_property": ["HSE06 single point with band energies (12 atoms, 24 k-points, bands at 4 k-points): 16 s on 16 vCPUs (Intel Xeon).", "r²SCAN+SOC single point with band energies (12 atoms, 40 k-points, with a search for the band edges over many further k-points): 16 s on 16 vCPUs (Intel Xeon).", "Together these used 8.5 vCPU-minutes.", "Of these, the runs added for a study of the band edges with spin–orbit coupling (methods run: r²SCAN+SOC) used 4.3 vCPU-minutes.", "A calculation may also rest on runs that weren't added for it."]}}